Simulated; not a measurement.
{"material": "amorphous SiO₂/largely crystalline HfO₂ with an oxide layer of 75% Zr and 25% Pb", "family": "dipole layers between amorphous silica and largely crystalline hafnia", "design": {"dopant": "Zr", "codopant": "Pb", "share": 25}, "added_cations_1e14_per_cm2": {"Pb": 1.81, "Zr": 5.44}, "method": "Learned potentials made this structure. NEP89 quenched the two films, and PET-MAD relaxed them, and then, with every mass set to 25 u, melted the middle of the stack at 5000 K, held it at 3200 K for 4.5 ps, cooled it to 1400 K in 9 ps and then to 100 K, and relaxed it. r²SCAN at 500 eV (PAW, Γ point, dipole correction) then relaxed it for up to 12 steps, towards 0.12 eV/Å. Atoms tagged 0 stayed where the potentials put them, and those tagged 2 moved as one body. The undoped stacks' and crystalline oxides' values were calculated beforehand in the DFT code, with the same PAW files. A threshold shift is the vacuum step of a blank, which is the same stack with a layer of HfO₂, less this stack's.", "check_against_measurements": "This method missed its check: for six elements, differences between mean shifts were 0.32 V off, where 0.25 was allowed and predicting no change gives 0.44. That supports a large change's direction, and not its size. The other quantities are unchecked. No measured shift was compared for Pb. No measured shift was compared for Zr.", "limits": "There is no silicon channel, gate metal or fixed charge, and the layer was put at the interface by hand. The potentials have no explicit long-range electrostatics. PET-MAD's energies favour large dipoles more than r²SCAN's do, so it probably exaggerates differences between layers. The slab's free faces can set its gap. The melt's height is fixed by an assumed volume for each oxide, which the added thickness mostly repeats.", "note": "This is one small glass. Its step scatters from glass to glass by 0.6 to 1.2 V, depending on the layer, so only the mean of many is a prediction. A state's shares are as the DFT code divides it among the atoms, and another division would give other shares.", "zero_of_the_shifts": "The blank only adds HfO₂ to HfO₂, which should shift nothing, yet its vacuum step lies 0.26 ± 0.05 V from that of the stack with no layer, for an unknown cause. So the zero of these shifts is unsure by about that much, and those from the blank were mostly more negative than the measured ones. This layer's mean shift is negative from the blank and positive from the stack with no layer, so the calculation doesn't show which way it moves a threshold.", "threshold_shift_of_all_cells_V": {"mean": -0.246, "standard_error": 0.059, "cells": 128, "mean_from_the_stack_with_no_layer": 0.019}, "r2SCAN": {"vacuum_step_hafnia_less_silica_eV": -2.007, "slab_gap_eV": 3.613, "highest_filled_state_shares": {"O": 0.74, "Si": 0.02, "Hf": 0.02, "Pb": 0.21, "Zr": 0.01}, "lowest_empty_state_shares": {"O": 0.34, "Si": 0.01, "Hf": 0.07, "Pb": 0.52, "Zr": 0.06}, "threshold_shift_V": 0.153, "largest_force_left_eV_per_angstrom": 0.095, "dopants": {"Pb": {"effective_coordination_number": 2.65, "oxygen_bond_angstrom": 2.264, "share_of_its_oxygens_on_Si": 0.33, "share_of_its_oxygens_on_Hf": 0.5}, "Zr": {"effective_coordination_number": 5.45, "oxygen_bond_angstrom": 2.088, "share_of_its_oxygens_on_Si": 0.24, "share_of_its_oxygens_on_Hf": 0.72}}, "Si_O_Si_bridges": 43, "oxygens_on_one_Si": 10, "O_O_bonds": 0}, "structure_from_the_learned_potentials": {"cell_angstrom": [10.5, 10.5, 29.0], "elements": "O O O O O O O O O O Si O O Si O Si O Si Si Si O O Si O Si Si O O O O O O O O O Si Si Si Si O O O O Si Si Si Si O O O O O O Si O Si Si Si O Si Si O O O Si O O O O O O O Hf O O Hf O O O Hf Hf O Hf O Hf Hf Hf Hf O Hf O O Hf O O O Hf Hf Hf O O O O O O O O O O O O Hf Hf O Hf Hf O O O Hf O O Hf O O O O O Hf O O O O O O Hf O O Hf O O O O Hf Pb O O O O O O Zr Zr Zr O O O Zr O Zr Pb O O O Zr O", "tags": "0000001010011001100101110011100000010111111100110101001010111010101111111112112222111122112121221122222111122212112212111111212121221221221122221111111111111111111111", "positions_angstrom": [[5.554, 1.892, 6.078], [6.562, 4.452, 5.569], [10.26, 9.547, 7.515], [0.335, 1.472, 8.634], [4.855, 10.169, 7.442], [3.696, 0.195, 5.101], [9.812, 4.456, 11.656], [0.95, 10.071, 5.188], [1.442, 7.089, 14.594], [6.982, 8.707, 7.543], [5.445, 3.518, 6.372], [3.673, 7.185, 13.37], [4.673, 1.116, 11.075], [2.313, 3.588, 6.005], [0.058, 5.784, 7.78], [3.51, 7.304, 9.451], [1.666, 5.376, 12.619], [0.138, 5.9, 6.166], [1.889, 1.726, 8.237], [1.786, 9.333, 11.035], [4.656, 7.613, 8.347], [2.356, 6.602, 8.562], [0.713, 5.179, 11.304], [8.171, 3.872, 9.432], [2.177, 0.62, 5.562], [10.296, 10.442, 8.844], [4.861, 4.602, 12.322], [2.252, 0.239, 11.653], [9.23, 2.005, 11.096], [8.821, 9.131, 5.484], [3.919, 3.954, 5.914], [5.776, 3.847, 7.962], [0.394, 7.495, 5.816], [2.238, 0.575, 7.17], [6.264, 9.827, 5.302], [5.651, 10.355, 11.189], [7.304, 8.705, 5.93], [3.112, 1.49, 11.116], [1.026, 5.851, 9.062], [1.36, 8.502, 12.365], [8.807, 0.021, 9.48], [6.201, 5.476, 9.949], [2.98, 8.642, 10.192], [2.527, 6.139, 13.793], [7.601, 5.665, 6.012], [6.919, 4.729, 8.766], [8.598, 0.521, 11.006], [5.23, 9.45, 12.451], [7.612, 5.646, 7.634], [3.966, 6.34, 10.646], [9.173, 5.46, 5.565], [9.246, 9.957, 12.063], [2.057, 3.175, 7.553], [10.387, 9.056, 5.972], [0.655, 9.627, 9.938], [5.102, 0.3, 5.958], [5.329, 5.713, 11.276], [5.566, 8.991, 8.308], [1.346, 4.472, 9.943], [1.247, 8.63, 13.976], [8.62, 3.509, 10.965], [7.103, 7.134, 5.475], [6.25, 6.786, 12.106], [1.957, 2.213, 5.139], [9.025, 9.878, 13.662], [1.336, 4.87, 5.655], [5.767, 9.472, 9.829], [10.137, 8.821, 14.299], [2.902, 2.658, 12.19], [0.422, 6.573, 10.437], [2.768, 1.747, 9.563], [7.062, 0.578, 11.419], [2.998, 0.398, 16.086], [1.412, 9.652, 20.14], [8.136, 1.843, 20.276], [1.25, 7.309, 22.366], [9.631, 6.611, 18.043], [5.199, 3.952, 16.967], [8.249, 5.943, 23.842], [10.0, 4.644, 23.471], [4.752, 2.06, 22.369], [4.752, 5.94, 23.838], [9.903, 5.704, 19.755], [8.217, 7.089, 20.196], [10.217, 0.147, 19.783], [4.977, 5.924, 16.369], [6.498, 9.893, 23.468], [6.502, 4.647, 23.469], [5.949, 2.969, 14.36], [6.547, 0.409, 19.796], [6.498, 8.42, 22.076], [1.294, 1.711, 20.027], [1.249, 2.058, 22.37], [9.807, 1.534, 18.218], [1.248, 8.749, 23.891], [8.247, 0.691, 23.846], [6.442, 5.895, 19.799], [8.492, 8.354, 18.476], [9.997, 9.894, 23.469], [3.0, 3.17, 22.085], [10.0, 3.17, 22.083], [8.246, 8.75, 23.888], [4.753, 3.5, 23.895], [6.215, 6.565, 17.925], [4.869, 4.633, 19.896], [4.685, 1.796, 20.282], [6.378, 2.014, 18.371], [4.746, 0.691, 23.841], [10.0, 8.42, 22.079], [2.999, 8.421, 22.079], [4.788, 9.792, 19.893], [8.249, 7.308, 22.364], [4.497, 3.059, 18.722], [1.241, 6.54, 20.115], [4.748, 7.309, 22.364], [3.001, 4.644, 23.471], [3.21, 9.634, 17.844], [1.25, 5.939, 23.839], [10.294, 3.917, 19.046], [8.412, 2.97, 18.632], [7.804, 0.712, 16.264], [1.133, 0.959, 16.626], [3.072, 5.86, 19.657], [2.646, 4.124, 18.714], [8.25, 3.501, 23.896], [7.936, 4.618, 19.63], [9.997, 5.891, 21.883], [3.277, 5.063, 14.785], [8.25, 2.058, 22.371], [6.588, 9.399, 18.145], [1.249, 3.498, 23.899], [2.992, 0.642, 21.884], [0.274, 3.338, 16.384], [3.0, 5.893, 21.885], [9.995, 0.642, 21.886], [2.953, 0.27, 19.737], [4.749, 8.748, 23.892], [6.497, 0.642, 21.885], [6.778, 9.514, 16.021], [4.704, 7.182, 20.152], [1.246, 0.69, 23.843], [6.501, 5.892, 21.881], [6.502, 3.171, 22.082], [2.998, 9.896, 23.469], [9.601, 6.553, 15.805], [6.099, 6.092, 14.782], [3.161, 1.669, 18.053], [3.564, 6.658, 17.831], [7.525, 9.298, 14.096], [5.208, 0.42, 16.108], [10.076, 9.363, 18.264], [9.762, 1.623, 16.037], [3.997, 3.358, 13.682], [1.225, 2.702, 18.032], [8.261, 9.82, 20.003], [7.335, 3.7, 11.882], [3.386, 2.062, 15.095], [4.692, 8.417, 18.291], [9.458, 0.832, 14.234], [6.288, 2.18, 16.158], [7.582, 4.486, 13.82], [5.151, 8.156, 16.003], [2.242, 9.639, 14.72], [8.112, 3.146, 16.607], [5.507, 7.836, 13.556], [8.202, 8.172, 16.473]]}, "structure_after_r2SCAN": {"cell_angstrom": [10.5, 10.5, 29.0], "elements": "O O O O O O O O O O Si O O Si O Si O Si Si Si O O Si O Si Si O O O O O O O O O Si Si Si Si O O O O Si Si Si Si O O O O O O Si O Si Si Si O Si Si O O O Si O O O O O O O Hf O O Hf O O O Hf Hf O Hf O Hf Hf Hf Hf O Hf O O Hf O O O Hf Hf Hf O O O O O O O O O O O O Hf Hf O Hf Hf O O O Hf O O Hf O O O O O Hf O O O O O O Hf O O Hf O O O O Hf Pb O O O O O O Zr Zr Zr O O O Zr O Zr Pb O O O Zr O", "tags": "0000001010011001100101110011100000010111111100110101001010111010101111111112112222111122112121221122222111122212112212111111212121221221221122221111111111111111111111", "positions_angstrom": [[5.554, 1.892, 6.078], [6.562, 4.452, 5.569], [10.26, 9.547, 7.515], [0.335, 1.472, 8.634], [4.855, 10.169, 7.442], [3.696, 0.195, 5.101], [9.742, 4.465, 11.66], [0.95, 10.071, 5.188], [1.27, 7.232, 14.578], [6.982, 8.707, 7.543], [5.445, 3.518, 6.372], [3.507, 7.302, 13.27], [4.641, 1.215, 11.102], [2.313, 3.588, 6.005], [0.058, 5.784, 7.78], [3.486, 7.338, 9.444], [1.55, 5.44, 12.624], [0.138, 5.9, 6.166], [1.889, 1.726, 8.237], [1.762, 9.368, 11.056], [4.656, 7.613, 8.347], [2.299, 6.682, 8.573], [0.616, 5.217, 11.293], [8.156, 3.864, 9.434], [2.177, 0.62, 5.562], [10.296, 10.442, 8.844], [4.84, 4.656, 12.327], [2.253, 0.266, 11.671], [9.237, 1.999, 11.08], [8.821, 9.131, 5.484], [3.919, 3.954, 5.914], [5.776, 3.847, 7.962], [0.394, 7.495, 5.816], [2.238, 0.575, 7.17], [6.264, 9.827, 5.302], [5.601, 10.434, 11.153], [7.304, 8.705, 5.93], [3.071, 1.536, 11.116], [0.992, 5.897, 9.072], [1.198, 8.593, 12.369], [8.8, 0.014, 9.468], [6.217, 5.491, 9.957], [2.971, 8.642, 10.26], [2.347, 6.306, 13.763], [7.601, 5.665, 6.012], [6.919, 4.729, 8.766], [8.556, 0.537, 10.976], [5.146, 9.525, 12.399], [7.612, 5.646, 7.634], [3.926, 6.316, 10.597], [9.173, 5.46, 5.565], [9.112, 9.965, 12.073], [2.057, 3.175, 7.553], [10.387, 9.056, 5.972], [0.66, 9.645, 9.936], [5.102, 0.3, 5.958], [5.293, 5.742, 11.241], [5.566, 8.991, 8.308], [1.319, 4.529, 9.964], [1.013, 8.758, 13.968], [8.584, 3.485, 10.968], [7.103, 7.134, 5.475], [6.173, 6.827, 12.103], [1.957, 2.213, 5.139], [8.786, 9.953, 13.656], [1.336, 4.87, 5.655], [5.722, 9.516, 9.819], [9.904, 8.912, 14.312], [2.776, 2.732, 12.145], [0.322, 6.604, 10.424], [2.762, 1.749, 9.559], [7.016, 0.653, 11.355], [2.614, 0.619, 16.077], [0.947, 9.868, 20.077], [7.714, 2.006, 20.22], [0.784, 7.486, 22.318], [9.215, 6.8, 18.024], [4.83, 4.143, 16.963], [7.783, 6.12, 23.794], [9.534, 4.821, 23.423], [4.286, 2.237, 22.322], [4.286, 6.117, 23.791], [9.447, 5.872, 19.717], [7.76, 7.262, 20.165], [9.743, 0.359, 19.722], [4.639, 6.112, 16.311], [6.032, 10.07, 23.42], [6.036, 4.824, 23.421], [5.697, 3.093, 14.31], [6.097, 0.576, 19.746], [6.032, 8.597, 22.029], [0.841, 1.912, 19.975], [0.783, 2.235, 22.323], [9.375, 1.729, 18.133], [0.782, 8.926, 23.844], [7.781, 0.868, 23.798], [5.985, 6.081, 19.762], [8.051, 8.526, 18.449], [9.531, 10.071, 23.422], [2.534, 3.347, 22.037], [9.534, 3.347, 22.035], [7.78, 8.927, 23.841], [4.287, 3.677, 23.848], [5.812, 6.797, 17.918], [4.404, 4.826, 19.864], [4.222, 1.986, 20.235], [5.937, 2.17, 18.338], [4.28, 0.868, 23.793], [9.534, 8.597, 22.031], [2.533, 8.598, 22.031], [4.341, 9.974, 19.832], [7.783, 7.485, 22.316], [4.059, 3.263, 18.679], [0.788, 6.708, 20.071], [4.282, 7.486, 22.317], [2.535, 4.821, 23.424], [2.774, 9.828, 17.784], [0.784, 6.116, 23.792], [9.835, 4.092, 19.011], [7.961, 3.15, 18.578], [7.389, 0.897, 16.17], [0.734, 1.223, 16.536], [2.628, 6.062, 19.579], [2.208, 4.33, 18.64], [7.784, 3.678, 23.848], [7.464, 4.8, 19.549], [9.531, 6.068, 21.836], [3.104, 5.257, 14.778], [7.784, 2.234, 22.323], [6.171, 9.594, 18.086], [0.783, 3.675, 23.851], [2.526, 0.819, 21.837], [-0.165, 3.586, 16.339], [2.534, 6.07, 21.837], [9.529, 0.819, 21.838], [2.501, 0.467, 19.687], [4.283, 8.925, 23.844], [6.031, 0.819, 21.837], [6.406, 9.681, 15.956], [4.248, 7.378, 20.105], [0.78, 0.867, 23.796], [6.035, 6.069, 21.834], [6.036, 3.348, 22.034], [2.532, 10.072, 23.422], [9.234, 6.742, 15.786], [5.864, 6.232, 14.81], [2.728, 1.864, 18.014], [3.164, 6.852, 17.772], [7.289, 9.377, 14.077], [4.81, 0.526, 16.105], [9.61, 9.572, 18.215], [9.33, 1.855, 15.968], [3.774, 3.517, 13.649], [0.783, 2.92, 17.973], [7.803, 9.985, 19.981], [7.282, 3.606, 11.868], [3.21, 2.294, 15.146], [4.271, 8.614, 18.22], [9.146, 0.928, 14.213], [5.824, 2.325, 16.124], [7.315, 4.606, 13.723], [4.793, 8.3, 15.929], [1.937, 9.834, 14.704], [7.67, 3.313, 16.569], [5.357, 7.909, 13.499], [7.793, 8.326, 16.449]]}, "run_times": ["melt and quench of 2 cells with the learned potential PET-MAD, 64 runs (166 atoms): 2,293 to 5,320 s each on 4 vCPUs (AMD EPYC, Intel Xeon).", "r²SCAN relaxation, 128 runs (166 atoms): 128 to 1,080 s each on 16 vCPUs (AMD EPYC, Intel Xeon).", "HSE06 single point, 4 runs (166 atoms): 468 to 737 s each on 16 vCPUs (AMD EPYC, Intel Xeon)."]}